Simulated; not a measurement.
{"formula": "Zr2Pd2InBi", "space_group": "I-42d", "property": "Raman spectrum", "method": {"name": "harmonic modes at Γ, from force constants, Born charges and Raman tensors by perturbation theory in r²SCAN, with Placzek's formula for a powder's areas at 532 nm and 300 K, off resonance", "program": "The DFT code, with our own scripts for the modes, their symmetries and their areas", "known_error": "In our tests on 40 insulators, half of 110 measured Raman lines were met within 1.4%, and nine in ten within 7%."}, "notes": ["Strongest means of largest area. Widths aren't calculated, and a narrow line may stand taller.", "Only a few kinds of bond are examined in naming a mode's motion, so it may also stretch others.", "The vibrations are calculated without spin–orbit coupling, which can shift them with such heavy atoms.", "Stability away from Γ wasn't calculated.", "The remaining notes are on the crystal's structure and ground state.", "Without spin–orbit coupling, the gap in r²SCAN of a compound of Pb, Bi or Po can be far wider than the real one, as it is in PbTe and Bi₂Te₃."], "caution": "Some of these results are doubtful; see the notes after them.", "structure": {"cell": {"a": 6.414, "c": 12.87}, "sites": [["Zr", "8c", 0, 0, 0.2447], ["Pd", "8d", 0.247, 0.25, 0.125], ["In", "4a", 0, 0, 0], ["Bi", "4b", 0, 0, 0.5]], "relaxed_in": "r²SCAN", "starting_structure": "a calculated one from the Open Quantum Materials Database"}, "values": {"lines_allowed_by_symmetry": 20, "strongest_line_cm-1": null, "strongest_line_percent_of_area": null, "strongest_line_efficiency_1e-9_per_cm_per_sr": null, "total_efficiency_1e-9_per_cm_per_sr": null, "lines": [{"frequency_cm-1": 83, "symmetry": "E", "area_percent_of_strongest": null, "kinetic_energy_and_motion": "Bi 74%, Pd 18%"}, {"frequency_cm-1": 86, "symmetry": "B1", "area_percent_of_strongest": null, "kinetic_energy_and_motion": "Bi 78%"}, {"frequency_cm-1": 93, "symmetry": "E", "area_percent_of_strongest": null, "kinetic_energy_and_motion": "Bi 36%, In 33%, Pd 20%"}, {"frequency_cm-1": 94, "symmetry": "B2", "area_percent_of_strongest": null, "kinetic_energy_and_motion": "Bi 45%, Pd 28%, In 24%"}, {"frequency_cm-1": 102, "symmetry": "E", "area_percent_of_strongest": null, "kinetic_energy_and_motion": "In 61%, Zr 19%"}, {"frequency_cm-1": 110, "symmetry": "B1", "area_percent_of_strongest": null, "kinetic_energy_and_motion": "In 63%, Zr 21%, Pd 16%"}, {"frequency_cm-1": 126, "symmetry": "E", "area_percent_of_strongest": null, "kinetic_energy_and_motion": "Zr 52%, Pd 44%"}, {"frequency_cm-1": 134, "symmetry": "E", "area_percent_of_strongest": null, "kinetic_energy_and_motion": "Pd 48%, Zr 45%"}, {"frequency_cm-1": 142, "symmetry": "A1", "area_percent_of_strongest": null, "kinetic_energy_and_motion": "Pd 79%, Zr 21%"}, {"frequency_cm-1": 156, "symmetry": "B2", "area_percent_of_strongest": null, "kinetic_energy_and_motion": "Pd 33%, Zr 26%, Bi 22%; stretches Pd–Bi"}, {"frequency_cm-1": 158, "symmetry": "E", "area_percent_of_strongest": null, "kinetic_energy_and_motion": "In 36%, Zr 27%, Bi 19%"}, {"frequency_cm-1": 170, "symmetry": "B1", "area_percent_of_strongest": null, "kinetic_energy_and_motion": "Pd 59%, Bi 21%, Zr 18%; stretches Pd–Bi"}, {"frequency_cm-1": 172, "symmetry": "A1", "area_percent_of_strongest": null, "kinetic_energy_and_motion": "Zr 79%, Pd 21%"}, {"frequency_cm-1": 177, "symmetry": "B2", "area_percent_of_strongest": null, "kinetic_energy_and_motion": "Pd 61%, In 37%"}, {"frequency_cm-1": 183, "symmetry": "E", "area_percent_of_strongest": null, "kinetic_energy_and_motion": "Zr 53%, Pd 40%"}, {"frequency_cm-1": 188, "symmetry": "B2", "area_percent_of_strongest": null, "kinetic_energy_and_motion": "Pd 49%, Zr 44%; stretches Pd–Bi"}, {"frequency_cm-1": 190, "symmetry": "E", "area_percent_of_strongest": null, "kinetic_energy_and_motion": "Zr 47%, Pd 27%, In 19%"}, {"frequency_cm-1": 194, "symmetry": "E", "area_percent_of_strongest": null, "kinetic_energy_and_motion": "Zr 51%, Pd 28%"}, {"frequency_cm-1": 195, "symmetry": "B1", "area_percent_of_strongest": null, "kinetic_energy_and_motion": "Zr 51%, In 35%"}, {"frequency_cm-1": 198, "symmetry": "E", "area_percent_of_strongest": null, "kinetic_energy_and_motion": "Zr 61%, In 19%, Pd 16%"}], "optical_modes_by_where_symmetry_allows_them": {"Raman": "2A1 + 4B1", "Raman and infrared": "4B2 + 10E", "neither Raman nor infrared": "3A2"}, "mean_electronic_permittivity": 20.88}, "ground_state": {"method": "r²SCAN", "program": "dft", "energy_above_hull_meV_per_atom": 0, "magnetic_order": "none"}, "notes_on_the_results": {"notes": ["In r²SCAN the least direct gap is only 0.50 eV, under our limit of 0.7 eV, below which a response of third order depends strongly on the gap, and may not be converged. So the lines' areas are unsettled, and nothing that rests on them counts as a value.", "By the unsettled areas, the line of largest area, at 172 cm⁻¹ and of symmetry A1, has an efficiency of 6676 × 10⁻⁹ per cm and steradian, and 28% of the area of all the transverse lines. Together, they have 23681 × 10⁻⁹ per cm and steradian.", "In the vibration at 172 cm⁻¹, with the largest move of an atom taken as 0.1 Å, the first-order changes of length include −0.08 to +0.09 Å for Zr–Pd (2.73 to 2.83 Å long), −0.03 Å for Pd–In (2.77 Å long) and +0.03 Å for Pd–Bi (2.79 Å long).", "With a least direct gap of only 0.50 eV in r²SCAN, the Raman strengths are rough, and in our test a gap of 1.2 eV gave ZnO the wrong strongest line. They grow fast as a gap narrows, so any error in the gap shows in them, and a laser of 2.33 eV that is near the real gap, or above it, gives other strengths, by resonance.", "Polar modes are given at their transverse frequencies, with only the Raman area that is scattered within about 15 cm⁻¹ of those. Their longitudinal and oblique waves scatter at other frequencies, up to 206 cm⁻¹, and are left out of the lines, the total and the shares."]}, "run_times": {"this_property": ["r²SCAN DFPT Γ-point phonons, permittivity and Born charges with their ground state (12 atoms, 147 k-points, further k-points of its own for the field's response): 99 s on 16 vCPUs (AMD EPYC).", "r²SCAN DFPT Raman tensors and χ⁽²⁾ with their ground state (12 atoms, 4×4×4 k-mesh, 10×10×10 k-mesh for the density and further k-points of its own for the field's response): 13 min on 16 vCPUs (Intel Xeon).", "Together these used 3.9 vCPU-hours."]}}